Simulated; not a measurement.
{"property": "binding of a point defect to a dislocation", "host": "InP", "host_structure": "zinc-blende", "dislocation": "30° Shockley partial", "burgers_vector": "1/6⟨112⟩, 2.41 Å long", "line": "⟨110⟩", "glide_plane": "{111}", "core": "P core", "form": "glide set, with its core atoms paired along the line", "defect": "Ti in place of In", "series": ["Substitutes for In, and its vacancy, at the 30° Shockley partial (P core) in InP, by defect", "Ti in place of In at the dislocations of InP, by dislocation"], "definition": "The defect's energy in the perfect crystal less that at its best place found at the core, each over the same cell without it, so that a positive value means attraction. The defect is defined by the atoms added and removed, and may take any shape. The main value has the Fermi level at the middle of each method's own gap, and on each side the charge that HSE06 makes stable there, among those found. The cores' own bands keep their filling.", "cell": "A periodic cell of 576 atoms, 16.7 Å long along the line, has two straight dislocations of opposite sign, joined by a ribbon of intrinsic stacking fault. Each lies 20 Å from the nearest other, and the cell was strained to cancel its mean stress, except along the line. The two cores are chemically unlike, and can carry opposite charges, which shifts each one's electrostatic potential. One dislocation takes the defect.", "method": "Plane-wave PAW DFT in our DFT code, at 0 K, with no vibrations or spin–orbit coupling. Every run has a cutoff of 330 eV (the middle of its fade, and below the program's default for many elements) and Gaussian smearing of 0.01 eV. r²SCAN relaxed the structures, at its own lattice. The values in HSE06 and a dielectric-dependent r²SCAN hybrid (10.3% exact exchange, which is 1/ε∞ in r²SCAN) are single points on those. Each supercell's energy follows our DFT code's search for lower electronic states, magnetic ones included. The reference is a perfect supercell of 576 atoms with the same length along the line. Forces are under 0.02 eV/Å, at the k-point (¼, ¼, ¼). Charged cells have Kumagai and Oba's correction, with r²SCAN's static permittivity (a mean of 12.7), and the two cells are aligned by the potential at the atoms farthest from the cores. A charge counts only where our own test finds its carriers bound to the defect, and not spread through the cell or along a core. A carrier that only a hybrid's own relaxation would trap is missed.", "search": "At the core the learned potential PET-MAD made 67 relaxations, from unlike sites and from random leaps. At each charge of the main search another learned potential relaxed 47 starts. DFT relaxed 15 structures: the lowest of those and some sites picked for their strain or bonding, and at other charges its own lowest and some with a bond opened. The perfect crystal was searched likewise, with 4 in DFT.", "known_errors": "This kind of calculation missed its small check against measurements. In Si, r²SCAN binds neutral O 44% and neutral B 90% more strongly than measured, and neutral Au 53% more weakly, though measurements average over sites. A weaker check of sites, mostly against images of nitride alloys, passed with 9 of 10: in eight cases in GaN, AlN and diamond (four from one experiment) r²SCAN puts the solute on the observed side of the core, as its size alone would, and in GaN it picks the dislocation that gathers more Al, but not the one that gathers more Mg. Binding energies in other hosts, and the charge levels, are unchecked. In 15 repeats, a cell with 1.8 times the atoms changed r²SCAN's binding by 0.025 eV (3%) on average, and by up to 0.08 eV (20%) for a charged dopant in GaAs. In 5, a longer line changed it by 0.016 eV (1%) on average. In 29 random cases, two searches from different seeds, one twice as wide and neither with exchanges of atoms, gave main values within 0.05 eV in 25. For a vacancy and an interstitial in SiC they differed by 0.6 and 0.7 eV (19 and 66%). In 6 cases the energy at some charge differed by over 0.1 eV, so the other charges and the levels are less sure. On 67 bindings in 14 semiconductors, r²SCAN in VASP differed by 0.024 eV (2%) on average, and at most by 0.18 eV (43%), for Cu in InP. That leaves out five in which VASP ended in another spin state, and those in which it gave no value. In 58 tests of r²SCAN, PBEsol and RPBE on small cells, these settings gave forces within 0.5% of those at 600 eV with the default cores.", "charge": {"at_the_core": 0, "in_the_perfect_crystal": 0}, "binding_energy_eV": {"r²SCAN": 0.21, "HSE06": 0.19, "dielectric-dependent r²SCAN hybrid": 0.2}, "by_charge": {"+1": {"r²SCAN at the core": "4 P at 2.36–2.42 Å, 0.0 μB", "r²SCAN in the perfect crystal": "4 P at 2.41–2.42 Å, 0.0 μB"}, "0": {"r²SCAN at the core": "4 P at 2.47–2.54 Å, 1.0 μB", "r²SCAN in the perfect crystal": "4 P at 2.46 Å, 1.0 μB", "binding_eV": {"r²SCAN": 0.21, "HSE06": 0.19}}, "−1": {"r²SCAN at the core": "4 P at 2.50–2.55 Å, 2.0 μB", "r²SCAN in the perfect crystal": "4 P at 2.49 Å, 2.0 μB, and metastable, as freeing carriers to a band gains 0.24 eV"}}, "charge_levels": {"about": "Transitions between the charges that count, in eV above the perfect crystal's valence edge, so with no shallow, hydrogen-like ones. HSE06 has only the charges that r²SCAN makes stable in or near its gap, at the core or in the crystal. The core's are given only within the window in which the clean core stays neutral, as judged by the clean array's bands and by opening a bond to trap two carriers.", "r²SCAN": {"crystal's_gap": 1.03, "in_the_perfect_crystal": {"+1/0": 0.66}, "window": [0.49, 0.99], "at_the_core": {"+1/0": 0.6}, "binding_eV_with_the_Fermi_level_at_the_window's_ends": [0.21]}, "HSE06": {"crystal's_gap": 1.36, "in_the_perfect_crystal": {"+1/0": 0.59}, "window": [0.55, 1.29], "at_the_core": {"0/−1": 1.16}, "binding_eV_with_the_Fermi_level_at_the_window's_ends": [0.32]}}, "by_place": {"about": "r²SCAN's binding at each unlike place that it relaxed, with the charge 0 there and in the perfect crystal.", "columns": ["x from the core's middle (Å)", "y", "the clean site's volume (% over the crystal's)", "nearest atoms", "binding (eV)"], "rows": [[-2.3, 0.5, 9.2, "4 P at 2.47–2.54 Å", 0.21], [1.8, 0.5, 9.8, "4 P at 2.46–2.54 Å", 0.2], [1.0, -6.5, -2.6, "4 P at 2.41–2.46 Å", 0.13], [5.7, 0.6, -1.6, "4 P at 2.41–2.47 Å", 0.13], [2.0, 0.6, 0.2, "4 P at 2.43–2.52 Å", 0.1], [-3.8, -2.9, -0.8, "4 P at 2.43–2.47 Å", 0.07], [-9.3, 10.8, 0.1, "4 P at 2.46–2.47 Å", 0.0, "between the dislocations"]]}, "structures_in_r²SCAN": {"about": "Of the main states. Atoms are given in Å from the guest, with z along the line, and at the core y normal to {111}. The crystal's nearest neighbours are 2.56 Å apart. A Löwdin charge depends on its basis, and suits only a comparison of the two places.", "clean_core": {"period_ang": 8.35, "in_8.35_ang_of_line": {"rings_of_3_4_5_or_7_atoms": {"5": 3}, "atoms_without_their_four_usual_neighbours": {"P bonded to 3 In and 1 P": 2}}, "shortest_and_longest_bonds_ang": {"In–P": [2.51, 2.68], "P–P": [2.24, 2.24]}, "least_and_greatest_bond_angle_deg": [89, 127]}, "at_the_core": {"ang_from_the_core's_middle": 2.4, "side": "away from the extra half-plane (stretched)", "clean_site's_Voronoi_volume_percent_over_the_crystal's": 9.2, "clean_site's_neighbours": {"P": 4}, "electron's_potential_energy_at_the_clean_site_over_the_far_atoms'_eV": -0.33, "nearest_atoms": "4 P at 2.47–2.54 Å", "ang_off_its_site": 0.07, "host_atoms_that_moved_over_0.3_bonds": 0, "Lowdin_charge_e": 0.95, "moment_added_to_the_cell_muB": 1.0, "guest's_Hirshfeld_moment_muB": 0.89, "atoms": ["Ti 0.00 0.00 0.00", "P -1.39 -0.87 -1.85", "P 0.25 2.40 0.58", "P -1.11 -0.82 2.09", "P 1.97 -1.01 -1.24", "In -1.02 3.34 -1.51", "In -0.21 0.01 -3.95", "In 2.05 -3.48 -0.36", "In -3.76 0.02 -1.83", "P 2.04 -1.06 -3.50", "In -1.45 -3.40 2.05", "In -3.58 0.00 2.29", "In -1.53 -3.42 -2.11", "P -0.33 -4.32 -0.07", "In 4.29 -0.03 -0.70", "In 2.70 3.29 0.92", "In -0.22 0.02 4.38", "In -1.00 3.40 2.63", "P 0.20 2.53 -3.61"]}, "in_the_perfect_crystal": {"nearest_atoms": "4 P at 2.46 Å", "ang_off_its_site": 0.0, "host_atoms_that_moved_over_0.3_bonds": 0, "Lowdin_charge_e": 0.94, "moment_added_to_the_cell_muB": 1.0, "guest's_Hirshfeld_moment_muB": 0.85, "relaxation_volume_from_the_cell's_pressure_ang3": -6.0, "atoms": ["Ti 0.00 0.00 0.00", "P -2.32 -0.83 0.02", "P 0.01 2.46 -0.02", "P 1.14 -0.83 2.02", "P 1.16 -0.80 -2.02", "In 1.20 -3.38 -2.07", "In 3.58 0.00 2.07", "In -3.59 0.00 -2.07", "In -1.19 3.38 2.07", "In 1.20 -3.39 2.09", "In 3.60 0.00 -2.09", "In -2.41 -3.40 0.01", "In -3.60 -0.01 2.08", "In -1.20 3.40 -2.08", "In 2.40 3.40 -0.01", "In 0.00 -0.01 4.16", "In 0.01 0.00 -4.16"]}}, "run_times": ["r²SCAN relaxation of the host alone in the dipole's cell, with a search for lower electronic states, in our DFT code (576 atoms): 53 s on one H100.", "a search of a defect's sites and shapes, with the learned potential PET-MAD, 2 runs (576 atoms): 181 to 232 s each on 16 vCPUs (AMD EPYC).", "r²SCAN relaxation of the defect in the dipole's cell, with a search for lower electronic states, in our DFT code, 15 runs (576 atoms): 77 to 538 s each on one H100.", "relaxations with a learned potential, and not DFT, 6 runs (576 atoms): 2 to 14 s each on one shared H100.", "HSE06 single point of the defect in the dipole's cell, with a search for lower electronic states, in our DFT code, 4 runs (576 atoms): 153 to 537 s each on one H100.", "HSE06 single point of the host alone in the dipole's cell, with a search for lower electronic states, in our DFT code (576 atoms): 116 s on one H100.", "r²SCAN relaxation of carriers that the clean core traps, in the dipole's cell, with a search for lower electronic states, in our DFT code, 2 runs (576 atoms): 64 to 370 s each on one H200.", "HSE06 single point of carriers that the clean core traps, in the dipole's cell, with a search for lower electronic states, in our DFT code (576 atoms): 123 s on one H100.", "dielectric-dependent r²SCAN hybrid single point of the defect in the dipole's cell, with a search for lower electronic states, in our DFT code (576 atoms): 482 s on one H100.", "dielectric-dependent r²SCAN hybrid single point of the host alone in the dipole's cell, with a search for lower electronic states, in our DFT code (576 atoms): 146 s on one H200.", "r²SCAN relaxation of the host alone in the perfect supercell, with a search for lower electronic states, in our DFT code (576 atoms): 46 s on one H100.", "r²SCAN relaxation of the defect in the perfect supercell, with a search for lower electronic states, in our DFT code, 4 runs (576 atoms): 92 to 191 s each on one H100.", "HSE06 single point of the defect in the perfect supercell, with a search for lower electronic states, in our DFT code, 3 runs (576 atoms): 146 to 676 s each on one H100.", "HSE06 single point of the host alone in the perfect supercell, with a search for lower electronic states, in our DFT code (576 atoms): 111 s on one H200.", "dielectric-dependent r²SCAN hybrid single point of the defect in the perfect supercell, with a search for lower electronic states, in our DFT code (576 atoms): 590 s on one H100.", "dielectric-dependent r²SCAN hybrid single point of the host alone in the perfect supercell, with a search for lower electronic states, in our DFT code (576 atoms): 148 s on one H200."]}